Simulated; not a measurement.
{"formula": "C18H13NO2", "space_group": "P-1", "property": "band gap", "method": {"name": "HSE06, without phonons or spin–orbit coupling, but for the values that name the coupling", "program": "dft", "known_error": ""}, "notes": ["Coordinates of k are in the reciprocal axes of the conventional cell."], "structure": {"cell": {"a": 7.051, "b": 9.127, "c": 10.404, "alpha": 80.62, "beta": 83.78, "gamma": 73.32}, "sites": [["C", "2i", -0.0124, 0.0948, 0.3335], ["C", "2i", 0.0913, 0.6771, 0.5613], ["C", "2i", 0.0999, 0.2794, 0.481], ["C", "2i", 0.1475, 0.7683, 0.6371], ["C", "2i", 0.1431, 0.6915, 0.1947], ["C", "2i", 0.1719, 0.8171, 0.1037], ["C", "2i", 0.1749, 0.5474, 0.1576], ["C", "2i", 0.179, 0.0507, 0.3758], ["C", "2i", 0.2318, 0.8031, 0.9742], ["C", "2i", 0.2355, 0.1443, 0.4488], ["C", "2i", 0.238, 0.5282, 0.0271], ["C", "2i", 0.2678, 0.6573, 0.9366], ["C", "2i", 0.2871, 0.4025, 0.9553], ["C", "2i", 0.2937, 0.2357, 0.9735], ["C", "2i", 0.3478, 0.7123, 0.6935], ["C", "2i", 0.3442, 0.4572, 0.8284], ["C", "2i", 0.3658, 0.1951, 0.8365], ["C", "2i", 0.3999, 0.3395, 0.7453], ["H", "2i", 0.0608, 0.9794, 0.7197], ["H", "2i", 0.0982, 0.7091, 0.2952], ["H", "2i", 0.1447, 0.3495, 0.54], ["H", "2i", 0.1475, 0.9286, 0.1358], ["H", "2i", 0.1531, 0.4505, 0.2275], ["H", "2i", 0.1484, 0.2146, 0.0009], ["H", "2i", 0.1997, 0.5736, 0.5349], ["H", "2i", 0.2554, 0.9007, 0.9067], ["H", "2i", 0.2832, 0.943, 0.3545], ["H", "2i", 0.3832, 0.1117, 0.484], ["H", "2i", 0.399, 0.808, 0.7134], ["H", "2i", 0.3958, 0.1624, 0.0454], ["H", "2i", 0.4583, 0.6461, 0.6277], ["O", "2i", 0.3939, 0.0717, 0.7994], ["O", "2i", 0.4601, 0.3389, 0.6307], ["N", "2i", 0.3361, 0.6105, 0.8169]], "relaxed_in": "r²SCAN+rVV10", "starting_structure": "a measured one from the Crystallography Open Database"}, "values": {"band_gap_eV": 2.27, "gap_type": "indirect, but nearly direct", "valence_top_at": "zone-boundary point k = (0.5, 0.5, 0.5)", "conduction_bottom_at": "zone-boundary point k = (0.5, 0.5, 0)", "least_direct_gap_eV": 2.29, "least_direct_gap_at": "zone-boundary point k = (0.5, 0.5, 0.5)", "band_gap_with_spin_orbit_eV": 2.27}, "ground_state": {"method": "r²SCAN+rVV10", "program": "dft", "energy_above_hull_meV_per_atom": 215, "band_gap_eV": 1.57, "magnetic_order": "none"}, "notes_on_the_results": {"notes": ["Spin–orbit coupling doesn't change the gap in r²SCAN on this structure, and so is taken not to change HSE06's."]}, "run_times": {"this_property": ["HSE06 single point with band energies (68 atoms, 18 k-points, bands at 6 k-points): 29 s on 32 vCPUs (AMD EPYC).", "r²SCAN single point, 2 runs (68 atoms): 8 s (18 k-points) and 16 s (72 k-points) on 16 vCPUs (AMD EPYC).", "r²SCAN single point with band energies, 3 runs (68 atoms, 18 k-points): from 13 s (bands at 59 k-points) to 41 s (bands at 74 k-points) on 16 vCPUs (AMD EPYC), summing to 69 s.", "r²SCAN+SOC single point with band energies (68 atoms, 18 k-points, with a search for the band edges over many further k-points): 29 s on 16 vCPUs (AMD EPYC).", "Together these used 48 vCPU-minutes.", "Of these, the runs added for a study of the band edges with spin–orbit coupling (methods run: r²SCAN, r²SCAN+SOC) used 33 vCPU-minutes.", "A calculation may also rest on runs that weren't added for it."]}}